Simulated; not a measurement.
{"formula": "FeCu4Zn5", "space_group": "P4/mmm", "property": "magnetic moments under pressure", "method": {"name": "r²SCAN, from cells of slightly less and more volume with the shape and atoms relaxed, at 0 K", "program": "dft", "known_error": "In our tests of r²SCAN on three strongly magnetic metals, the net moment's fall with pressure was within 12% of the measured one in two of them, but three times too small in YFe₂, and in 29 crystals whose d ln m/d ln V was 1 or more, another meta-GGA found no magnetic order in half, and typically differed by a factor of two in the rest."}, "notes": ["The remaining notes are on the crystal's structure and ground state.", "r²SCAN puts the magnetic metals Cr, Fe and Co too low in energy beside many of their compounds, so one that has been made can seem unstable, most of all where that element is among its competing phases.", "r²SCAN can give a metal moments that are too large, or that the real one lacks, and can choose the wrong order."], "caution": "The crystal's structure or ground state is in some doubt; see the notes after the results.", "values": {"log_moment_slope_with_log_volume": 0.58, "hydrostatic_bulk_modulus_GPa": 133}, "structure": {"cell": {"a": 2.676, "c": 17.426}, "sites": [["Fe", "1a", 0, 0, 0], ["Cu", "2g", 0, 0, 0.2029], ["Cu", "2g", 0, 0, 0.4008], ["Zn", "1d", 0.5, 0.5, 0.5], ["Zn", "2h", 0.5, 0.5, 0.1036], ["Zn", "2h", 0.5, 0.5, 0.3017]], "relaxed_in": "r²SCAN", "starting_structure": "a calculated one from the Alexandria database"}, "ground_state": {"method": "r²SCAN", "program": "dft", "energy_above_hull_meV_per_atom": 27, "magnetic_order": "ferromagnetic", "kind_of_order_is_decided_in_this_method": false}, "notes_on_the_results": {"notes": ["With 2% less and more volume (steps of 0.02 in ln V), and the shape and atoms relaxed, in the same magnetic order, the pressure changes by +2.80 and −2.54 GPa, which is a bulk modulus of 133 GPa. Each 1% of volume changes a by 0.32% and c by 0.35%.", "The integral of the spin density's size, which is 0.32 μB per atom, changes by −1.21% when squeezed and by +1.11% when stretched, so d ln m/d ln V is 0.58. The net moment changes by −0.033 and +0.035 μB per formula unit.", "The remaining notes are on the crystal's structure and ground state.", "The magnetic order is undecided, since the lowest states are too close to rank with confidence."]}, "run_times": {"this_property": ["r²SCAN relaxation in a fixed cell, 7 runs (10 atoms, 676 k-points, spin-polarised): from 9 s to 31 s (both of those: 1 step) on 16 vCPUs, summing to 2.4 min."]}}